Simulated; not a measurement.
{"series": "O K edges: added H atoms in amorphous In–Ga–Zn oxides with Ga:Zn = 2:1", "what_changes": "In's share of the cations, and the rate of cooling where the members' names differ in it", "about": "These values are gathered from the members' own records, and the series may have further members that aren't given here. A pair of members is compared in the methods that have both. The methods disagree on it if two put it in opposite orders, each by more than any stated margin, and it's otherwise too close to tell if one is within that margin. Signs are counted likewise. A percentage is null where the mean size is within the margin. Agreement between methods doesn't show that they're right.", "quantities": [{"quantity": "the mean over a film of the change from the perfect film in the edge of a hydroxyl's O at charge +1, in eV", "methods_and_checks": ["Plane-wave PAW DFT in VASP 6.6.1, with the potentials In_d, Ga_d_GW, Zn, O and H, at 450 eV, in a periodic amorphous cell of about 72 metal atoms, made self-consistent at the one k-point (¼, ¼, ¼). Each run begins with a rough one in PBEsol, which in a charged cell gives a BRMIX warning, as it starts from neutral atoms. Every run is a single point at a structure that r²SCAN relaxed in our DFT code, in a cell that a learned potential had quenched. A defect's structure is a minimum from a search about one site. It needn't be the lowest there, nor its charge the stable one. The cell has one defect for about 100 O, and a uniform background cancels any charge. Its O are matched to the perfect film's by the least movement, which also names any vacant site, and a distance from the defect is from the nearest of that site and its H. The O K edge is the absorption of X-rays by one O's 1s electron, in the dipole approximation, as the mean of three polarisations. The cell is made self-consistent, without spin, with a whole 1s electron or half of one taken from that O and from the cell, in the meta-GGA r²SCAN or LAK. With that density held, the empty levels are found at four special k-points. A line's energy is its level, plus the cost in total energy of the whole hole in the same functional, plus one constant for each method, which puts crystalline ZnO's highest peak at 537.6 eV, the median of seven published spectra, which span 1.1 eV. Lines are Gaussians, 1 eV wide at half height, and there are no vibrations or excitations of a second electron. Everything is for 528 to 548 eV. The edge is where the cross-section first reaches 0.25 Mb, the mean energy is weighted by it, and a peak is a maximum that stands out by 3% of the highest. An initial-state shift is the depth of r²SCAN's 1s level with no hole, less the mean in the perfect cell. For that, the levels of the half of the atoms that lie furthest from the defect are aligned with the perfect cell's. The O is the hydroxyl's, or at a vacancy the one within 4 Å whose level the vacancy changes most, up or down. It's compared with the O at the same site of the perfect film. A film's spectrum would be the mean over all its O. The initial-state shifts aren't corrected for the charged defect's periodic images or background. In, Ga and Zn count as bonded to O within 2.65, 2.35 and 2.5 Å, and to H within 2.45, 2.2 and 2.25, and H to O within 1.3. At three sites in r²SCAN with a whole hole, a 3×3×3 mesh in place of the four k-points changed the cross-section by 1% on average, and moved the edge and peaks by at most 0.1 eV, though a faint peak can come or go. No larger cell was tried, and no second code has repeated a spectrum. Six measured peaks of crystalline β-Ga₂O₃, In₂O₃ and Mg(OH)₂ were compared with our nearest ones. On the scale that we had fixed beforehand, from the highest peaks of ZnO and MgO, r²SCAN's with a whole hole were 1.0 eV off on average, or 30% of the peaks' spacing, which misses our bar of 15%. That matched different peaks of MgO, so after seeing the spectra we set the scale here on ZnO alone. On it the miss is 0.5 eV (15%) with a whole hole in either functional, which is no fresh test. Half a hole does as well on the oxides, but gives no separate first peak in the hydroxide. The heights weren't checked, and we found no measured spectrum of a film like these or of a defect. Sites with no such form, which can be most of them, give no value. Two sites that lead to one form count once, and a quantity is over those that have it in all its methods. The methods share their atoms, so they can agree on a difference that is only the sample's scatter."], "members": [{"member": "In:Ga:Zn = 0:2:1, cooled at 10 K/ps", "note": "Over 32 values, with a standard error of about 0.08. In 13, the form leaves a lasting rearrangement of the film. In 1, the form lies over another that a wider search found at its site.", "r²SCAN, whole hole": 1.67, "r²SCAN, half a hole": 1.82, "LAK, whole hole": 1.76}, {"member": "In:Ga:Zn = 1:2:1, cooled at 10 K/ps", "note": "Over 32 values, with a standard error of about 0.07. In 2, the form lies over another that a wider search found at its site. In 7, the form leaves a lasting rearrangement of the film.", "r²SCAN, whole hole": 1.77, "r²SCAN, half a hole": 2.01, "LAK, whole hole": 1.81}, {"member": "In:Ga:Zn = 2:2:1, cooled at 10 K/ps", "note": "Over 33 values, with a standard error of about 0.08. In 10, the form leaves a lasting rearrangement of the film. In 3, the form lies over another that a wider search found at its site.", "r²SCAN, whole hole": 1.82, "r²SCAN, half a hole": 1.97, "LAK, whole hole": 1.91}, {"member": "In:Ga:Zn = 3:2:1, cooled at 10 K/ps", "note": "Over 32 values, with a standard error of about 0.07. In 4, the form leaves a lasting rearrangement of the film. In 1, the form lies over another that a wider search found at its site.", "r²SCAN, whole hole": 1.76, "r²SCAN, half a hole": 1.91, "LAK, whole hole": 1.86}], "agreement": {"margin": 0.11, "all methods": {"on_each_member's_sign": {"agree": 4, "disagree": 0}, "on_each_pair's_order": {"agree": 1, "disagree": 0, "too_close_to_tell": 5}}, "r²SCAN, half a hole against r²SCAN, whole hole": {"on_each_member's_sign": {"agree": 4, "disagree": 0}, "on_each_pair's_order": {"agree": 1, "disagree": 0, "too_close_to_tell": 5}, "mean_difference": 0.172, "mean_absolute_difference_as_percent_of_the_mean_size": 9.8, "mean_absolute_difference_in_changes_between_members_as_percent_of_their_mean_size": null}, "LAK, whole hole against r²SCAN, whole hole": {"on_each_member's_sign": {"agree": 4, "disagree": 0}, "on_each_pair's_order": {"agree": 1, "disagree": 0, "too_close_to_tell": 5}, "mean_difference": 0.08, "mean_absolute_difference_as_percent_of_the_mean_size": 4.6, "mean_absolute_difference_in_changes_between_members_as_percent_of_their_mean_size": null}}}, {"quantity": "the mean over a film of the change from the perfect film in the mean energy of a hydroxyl's O at charge +1, in eV", "methods_and_checks": ["Plane-wave PAW DFT in VASP 6.6.1, with the potentials In_d, Ga_d_GW, Zn, O and H, at 450 eV, in a periodic amorphous cell of about 72 metal atoms, made self-consistent at the one k-point (¼, ¼, ¼). Each run begins with a rough one in PBEsol, which in a charged cell gives a BRMIX warning, as it starts from neutral atoms. Every run is a single point at a structure that r²SCAN relaxed in our DFT code, in a cell that a learned potential had quenched. A defect's structure is a minimum from a search about one site. It needn't be the lowest there, nor its charge the stable one. The cell has one defect for about 100 O, and a uniform background cancels any charge. Its O are matched to the perfect film's by the least movement, which also names any vacant site, and a distance from the defect is from the nearest of that site and its H. The O K edge is the absorption of X-rays by one O's 1s electron, in the dipole approximation, as the mean of three polarisations. The cell is made self-consistent, without spin, with a whole 1s electron or half of one taken from that O and from the cell, in the meta-GGA r²SCAN or LAK. With that density held, the empty levels are found at four special k-points. A line's energy is its level, plus the cost in total energy of the whole hole in the same functional, plus one constant for each method, which puts crystalline ZnO's highest peak at 537.6 eV, the median of seven published spectra, which span 1.1 eV. Lines are Gaussians, 1 eV wide at half height, and there are no vibrations or excitations of a second electron. Everything is for 528 to 548 eV. The edge is where the cross-section first reaches 0.25 Mb, the mean energy is weighted by it, and a peak is a maximum that stands out by 3% of the highest. An initial-state shift is the depth of r²SCAN's 1s level with no hole, less the mean in the perfect cell. For that, the levels of the half of the atoms that lie furthest from the defect are aligned with the perfect cell's. The O is the hydroxyl's, or at a vacancy the one within 4 Å whose level the vacancy changes most, up or down. It's compared with the O at the same site of the perfect film. A film's spectrum would be the mean over all its O. The initial-state shifts aren't corrected for the charged defect's periodic images or background. In, Ga and Zn count as bonded to O within 2.65, 2.35 and 2.5 Å, and to H within 2.45, 2.2 and 2.25, and H to O within 1.3. At three sites in r²SCAN with a whole hole, a 3×3×3 mesh in place of the four k-points changed the cross-section by 1% on average, and moved the edge and peaks by at most 0.1 eV, though a faint peak can come or go. No larger cell was tried, and no second code has repeated a spectrum. Six measured peaks of crystalline β-Ga₂O₃, In₂O₃ and Mg(OH)₂ were compared with our nearest ones. On the scale that we had fixed beforehand, from the highest peaks of ZnO and MgO, r²SCAN's with a whole hole were 1.0 eV off on average, or 30% of the peaks' spacing, which misses our bar of 15%. That matched different peaks of MgO, so after seeing the spectra we set the scale here on ZnO alone. On it the miss is 0.5 eV (15%) with a whole hole in either functional, which is no fresh test. Half a hole does as well on the oxides, but gives no separate first peak in the hydroxide. The heights weren't checked, and we found no measured spectrum of a film like these or of a defect. Sites with no such form, which can be most of them, give no value. Two sites that lead to one form count once, and a quantity is over those that have it in all its methods. The methods share their atoms, so they can agree on a difference that is only the sample's scatter."], "members": [{"member": "In:Ga:Zn = 0:2:1, cooled at 10 K/ps", "note": "Over 32 values, with a standard error of about 0.05. In 13, the form leaves a lasting rearrangement of the film. In 1, the form lies over another that a wider search found at its site.", "r²SCAN, whole hole": 0.87, "r²SCAN, half a hole": 1.26, "LAK, whole hole": 0.9}, {"member": "In:Ga:Zn = 1:2:1, cooled at 10 K/ps", "note": "Over 32 values, with a standard error of about 0.04. In 2, the form lies over another that a wider search found at its site. In 7, the form leaves a lasting rearrangement of the film.", "r²SCAN, whole hole": 0.89, "r²SCAN, half a hole": 1.32, "LAK, whole hole": 0.91}, {"member": "In:Ga:Zn = 2:2:1, cooled at 10 K/ps", "note": "Over 33 values, with a standard error of about 0.03. In 10, the form leaves a lasting rearrangement of the film. In 3, the form lies over another that a wider search found at its site.", "r²SCAN, whole hole": 0.93, "r²SCAN, half a hole": 1.36, "LAK, whole hole": 0.95}, {"member": "In:Ga:Zn = 3:2:1, cooled at 10 K/ps", "note": "Over 32 values, with a standard error of about 0.05. In 4, the form leaves a lasting rearrangement of the film. In 1, the form lies over another that a wider search found at its site.", "r²SCAN, whole hole": 0.93, "r²SCAN, half a hole": 1.37, "LAK, whole hole": 0.95}], "agreement": {"margin": 0.07, "all methods": {"on_each_member's_sign": {"agree": 4, "disagree": 0}, "on_each_pair's_order": {"agree": 0, "disagree": 0, "too_close_to_tell": 6}}, "r²SCAN, half a hole against r²SCAN, whole hole": {"on_each_member's_sign": {"agree": 4, "disagree": 0}, "on_each_pair's_order": {"agree": 0, "disagree": 0, "too_close_to_tell": 6}, "mean_difference": 0.423, "mean_absolute_difference_as_percent_of_the_mean_size": 46.7, "mean_absolute_difference_in_changes_between_members_as_percent_of_their_mean_size": null}, "LAK, whole hole against r²SCAN, whole hole": {"on_each_member's_sign": {"agree": 4, "disagree": 0}, "on_each_pair's_order": {"agree": 0, "disagree": 0, "too_close_to_tell": 6}, "mean_difference": 0.0225, "mean_absolute_difference_as_percent_of_the_mean_size": 2.5, "mean_absolute_difference_in_changes_between_members_as_percent_of_their_mean_size": null}}}, {"quantity": "the mean over a film of the edge of a hydroxyl's O at charge +1, in eV", "methods_and_checks": ["Plane-wave PAW DFT in VASP 6.6.1, with the potentials In_d, Ga_d_GW, Zn, O and H, at 450 eV, in a periodic amorphous cell of about 72 metal atoms, made self-consistent at the one k-point (¼, ¼, ¼). Each run begins with a rough one in PBEsol, which in a charged cell gives a BRMIX warning, as it starts from neutral atoms. Every run is a single point at a structure that r²SCAN relaxed in our DFT code, in a cell that a learned potential had quenched. A defect's structure is a minimum from a search about one site. It needn't be the lowest there, nor its charge the stable one. The cell has one defect for about 100 O, and a uniform background cancels any charge. Its O are matched to the perfect film's by the least movement, which also names any vacant site, and a distance from the defect is from the nearest of that site and its H. The O K edge is the absorption of X-rays by one O's 1s electron, in the dipole approximation, as the mean of three polarisations. The cell is made self-consistent, without spin, with a whole 1s electron or half of one taken from that O and from the cell, in the meta-GGA r²SCAN or LAK. With that density held, the empty levels are found at four special k-points. A line's energy is its level, plus the cost in total energy of the whole hole in the same functional, plus one constant for each method, which puts crystalline ZnO's highest peak at 537.6 eV, the median of seven published spectra, which span 1.1 eV. Lines are Gaussians, 1 eV wide at half height, and there are no vibrations or excitations of a second electron. Everything is for 528 to 548 eV. The edge is where the cross-section first reaches 0.25 Mb, the mean energy is weighted by it, and a peak is a maximum that stands out by 3% of the highest. An initial-state shift is the depth of r²SCAN's 1s level with no hole, less the mean in the perfect cell. For that, the levels of the half of the atoms that lie furthest from the defect are aligned with the perfect cell's. The O is the hydroxyl's, or at a vacancy the one within 4 Å whose level the vacancy changes most, up or down. It's compared with the O at the same site of the perfect film. A film's spectrum would be the mean over all its O. The initial-state shifts aren't corrected for the charged defect's periodic images or background. In, Ga and Zn count as bonded to O within 2.65, 2.35 and 2.5 Å, and to H within 2.45, 2.2 and 2.25, and H to O within 1.3. At three sites in r²SCAN with a whole hole, a 3×3×3 mesh in place of the four k-points changed the cross-section by 1% on average, and moved the edge and peaks by at most 0.1 eV, though a faint peak can come or go. No larger cell was tried, and no second code has repeated a spectrum. Six measured peaks of crystalline β-Ga₂O₃, In₂O₃ and Mg(OH)₂ were compared with our nearest ones. On the scale that we had fixed beforehand, from the highest peaks of ZnO and MgO, r²SCAN's with a whole hole were 1.0 eV off on average, or 30% of the peaks' spacing, which misses our bar of 15%. That matched different peaks of MgO, so after seeing the spectra we set the scale here on ZnO alone. On it the miss is 0.5 eV (15%) with a whole hole in either functional, which is no fresh test. Half a hole does as well on the oxides, but gives no separate first peak in the hydroxide. The heights weren't checked, and we found no measured spectrum of a film like these or of a defect. Sites with no such form, which can be most of them, give no value. Two sites that lead to one form count once, and a quantity is over those that have it in all its methods. The methods share their atoms, so they can agree on a difference that is only the sample's scatter."], "members": [{"member": "In:Ga:Zn = 0:2:1, cooled at 10 K/ps", "note": "Over 32 values, with a standard error of about 0.06. In 13, the form leaves a lasting rearrangement of the film. In 1, the form lies over another that a wider search found at its site.", "r²SCAN, whole hole": 533.97, "r²SCAN, half a hole": 534.16, "LAK, whole hole": 533.96}, {"member": "In:Ga:Zn = 1:2:1, cooled at 10 K/ps", "note": "Over 32 values, with a standard error of about 0.08. In 2, the form lies over another that a wider search found at its site. In 7, the form leaves a lasting rearrangement of the film.", "r²SCAN, whole hole": 533.78, "r²SCAN, half a hole": 534.03, "LAK, whole hole": 533.77}, {"member": "In:Ga:Zn = 2:2:1, cooled at 10 K/ps", "note": "Over 33 values, with a standard error of about 0.09. In 10, the form leaves a lasting rearrangement of the film. In 3, the form lies over another that a wider search found at its site.", "r²SCAN, whole hole": 533.54, "r²SCAN, half a hole": 533.63, "LAK, whole hole": 533.59}, {"member": "In:Ga:Zn = 3:2:1, cooled at 10 K/ps", "note": "Over 32 values, with a standard error of about 0.07. In 4, the form leaves a lasting rearrangement of the film. In 1, the form lies over another that a wider search found at its site.", "r²SCAN, whole hole": 533.47, "r²SCAN, half a hole": 533.54, "LAK, whole hole": 533.51}], "agreement": {"margin": 0.13, "all methods": {"on_each_member's_sign": {"agree": 4, "disagree": 0}, "on_each_pair's_order": {"agree": 4, "disagree": 0, "too_close_to_tell": 2}}, "r²SCAN, half a hole against r²SCAN, whole hole": {"on_each_member's_sign": {"agree": 4, "disagree": 0}, "on_each_pair's_order": {"agree": 4, "disagree": 0, "too_close_to_tell": 2}, "mean_difference": 0.15, "mean_absolute_difference_as_percent_of_the_mean_size": 0.0, "mean_absolute_difference_in_changes_between_members_as_percent_of_their_mean_size": 36.8}, "LAK, whole hole against r²SCAN, whole hole": {"on_each_member's_sign": {"agree": 4, "disagree": 0}, "on_each_pair's_order": {"agree": 5, "disagree": 0, "too_close_to_tell": 1}, "mean_difference": 0.0175, "mean_absolute_difference_as_percent_of_the_mean_size": 0.0, "mean_absolute_difference_in_changes_between_members_as_percent_of_their_mean_size": 13.2}}}, {"quantity": "the mean over a film of the mean energy of a hydroxyl's O at charge +1, in eV", "methods_and_checks": ["Plane-wave PAW DFT in VASP 6.6.1, with the potentials In_d, Ga_d_GW, Zn, O and H, at 450 eV, in a periodic amorphous cell of about 72 metal atoms, made self-consistent at the one k-point (¼, ¼, ¼). Each run begins with a rough one in PBEsol, which in a charged cell gives a BRMIX warning, as it starts from neutral atoms. Every run is a single point at a structure that r²SCAN relaxed in our DFT code, in a cell that a learned potential had quenched. A defect's structure is a minimum from a search about one site. It needn't be the lowest there, nor its charge the stable one. The cell has one defect for about 100 O, and a uniform background cancels any charge. Its O are matched to the perfect film's by the least movement, which also names any vacant site, and a distance from the defect is from the nearest of that site and its H. The O K edge is the absorption of X-rays by one O's 1s electron, in the dipole approximation, as the mean of three polarisations. The cell is made self-consistent, without spin, with a whole 1s electron or half of one taken from that O and from the cell, in the meta-GGA r²SCAN or LAK. With that density held, the empty levels are found at four special k-points. A line's energy is its level, plus the cost in total energy of the whole hole in the same functional, plus one constant for each method, which puts crystalline ZnO's highest peak at 537.6 eV, the median of seven published spectra, which span 1.1 eV. Lines are Gaussians, 1 eV wide at half height, and there are no vibrations or excitations of a second electron. Everything is for 528 to 548 eV. The edge is where the cross-section first reaches 0.25 Mb, the mean energy is weighted by it, and a peak is a maximum that stands out by 3% of the highest. An initial-state shift is the depth of r²SCAN's 1s level with no hole, less the mean in the perfect cell. For that, the levels of the half of the atoms that lie furthest from the defect are aligned with the perfect cell's. The O is the hydroxyl's, or at a vacancy the one within 4 Å whose level the vacancy changes most, up or down. It's compared with the O at the same site of the perfect film. A film's spectrum would be the mean over all its O. The initial-state shifts aren't corrected for the charged defect's periodic images or background. In, Ga and Zn count as bonded to O within 2.65, 2.35 and 2.5 Å, and to H within 2.45, 2.2 and 2.25, and H to O within 1.3. At three sites in r²SCAN with a whole hole, a 3×3×3 mesh in place of the four k-points changed the cross-section by 1% on average, and moved the edge and peaks by at most 0.1 eV, though a faint peak can come or go. No larger cell was tried, and no second code has repeated a spectrum. Six measured peaks of crystalline β-Ga₂O₃, In₂O₃ and Mg(OH)₂ were compared with our nearest ones. On the scale that we had fixed beforehand, from the highest peaks of ZnO and MgO, r²SCAN's with a whole hole were 1.0 eV off on average, or 30% of the peaks' spacing, which misses our bar of 15%. That matched different peaks of MgO, so after seeing the spectra we set the scale here on ZnO alone. On it the miss is 0.5 eV (15%) with a whole hole in either functional, which is no fresh test. Half a hole does as well on the oxides, but gives no separate first peak in the hydroxide. The heights weren't checked, and we found no measured spectrum of a film like these or of a defect. Sites with no such form, which can be most of them, give no value. Two sites that lead to one form count once, and a quantity is over those that have it in all its methods. The methods share their atoms, so they can agree on a difference that is only the sample's scatter."], "members": [{"member": "In:Ga:Zn = 0:2:1, cooled at 10 K/ps", "note": "Over 32 values, with a standard error of about 0.05. In 13, the form leaves a lasting rearrangement of the film. In 1, the form lies over another that a wider search found at its site.", "r²SCAN, whole hole": 539.68, "r²SCAN, half a hole": 540.49, "LAK, whole hole": 539.66}, {"member": "In:Ga:Zn = 1:2:1, cooled at 10 K/ps", "note": "Over 32 values, with a standard error of about 0.05. In 2, the form lies over another that a wider search found at its site. In 7, the form leaves a lasting rearrangement of the film.", "r²SCAN, whole hole": 539.46, "r²SCAN, half a hole": 540.23, "LAK, whole hole": 539.44}, {"member": "In:Ga:Zn = 2:2:1, cooled at 10 K/ps", "note": "Over 33 values, with a standard error of about 0.05. In 10, the form leaves a lasting rearrangement of the film. In 3, the form lies over another that a wider search found at its site.", "r²SCAN, whole hole": 539.44, "r²SCAN, half a hole": 540.13, "LAK, whole hole": 539.44}, {"member": "In:Ga:Zn = 3:2:1, cooled at 10 K/ps", "note": "Over 32 values, with a standard error of about 0.05. In 4, the form leaves a lasting rearrangement of the film. In 1, the form lies over another that a wider search found at its site.", "r²SCAN, whole hole": 539.38, "r²SCAN, half a hole": 540.07, "LAK, whole hole": 539.38}], "agreement": {"margin": 0.07, "all methods": {"on_each_member's_sign": {"agree": 4, "disagree": 0}, "on_each_pair's_order": {"agree": 3, "disagree": 0, "too_close_to_tell": 3}}, "r²SCAN, half a hole against r²SCAN, whole hole": {"on_each_member's_sign": {"agree": 4, "disagree": 0}, "on_each_pair's_order": {"agree": 4, "disagree": 0, "too_close_to_tell": 2}, "mean_difference": 0.74, "mean_absolute_difference_as_percent_of_the_mean_size": 0.1, "mean_absolute_difference_in_changes_between_members_as_percent_of_their_mean_size": 47.8}, "LAK, whole hole against r²SCAN, whole hole": {"on_each_member's_sign": {"agree": 4, "disagree": 0}, "on_each_pair's_order": {"agree": 3, "disagree": 0, "too_close_to_tell": 3}, "mean_difference": -0.01, "mean_absolute_difference_as_percent_of_the_mean_size": 0.0, "mean_absolute_difference_in_changes_between_members_as_percent_of_their_mean_size": 8.7}}}]}